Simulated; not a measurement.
{"material": "amorphous SiO₂/largely crystalline HfO₂ with an oxide layer of 50% Ge and 50% Tl", "family": "dipole layers between amorphous silica and largely crystalline hafnia", "design": {"dopant": "Tl", "codopant": "Ge", "share": 50}, "added_cations_1e14_per_cm2": {"Ge": 3.63, "Tl": 3.63}, "method": "Learned potentials made this structure. NEP89 quenched the two films, and PET-MAD relaxed them, and then, with every mass set to 25 u, melted the middle of the stack at 5000 K, held it at 3200 K for 4.5 ps, cooled it to 1400 K in 9 ps and then to 100 K, and relaxed it. r²SCAN at 500 eV (PAW, Γ point, dipole correction) then relaxed it for up to 12 steps, towards 0.12 eV/Å. Atoms tagged 0 stayed where the potentials put them, and those tagged 2 moved as one body. The undoped stacks' and crystalline oxides' values were calculated beforehand in the DFT code, with the same PAW files. A threshold shift is the vacuum step of a blank, which is the same stack with a layer of HfO₂, less this stack's.", "check_against_measurements": "This method missed its check: for six elements, differences between mean shifts were 0.32 V off, where 0.25 was allowed and predicting no change gives 0.44. That supports a large change's direction, and not its size. The other quantities are unchecked. No measured shift was compared for Ge. No measured shift was compared for Tl.", "limits": "There is no silicon channel, gate metal or fixed charge, and the layer was put at the interface by hand. The potentials have no explicit long-range electrostatics. PET-MAD's energies favour large dipoles more than r²SCAN's do, so it probably exaggerates differences between layers. The slab's free faces can set its gap. The melt's height is fixed by an assumed volume for each oxide, which the added thickness mostly repeats.", "note": "This is one small glass. Its step scatters from glass to glass by 0.6 to 1.2 V, depending on the layer, so only the mean of many is a prediction. A state's shares are as the DFT code divides it among the atoms, and another division would give other shares.", "zero_of_the_shifts": "The blank only adds HfO₂ to HfO₂, which should shift nothing, yet its vacuum step lies 0.26 ± 0.05 V from that of the stack with no layer, for an unknown cause. So the zero of these shifts is unsure by about that much, and those from the blank were mostly more negative than the measured ones.", "threshold_shift_of_all_cells_V": {"mean": -0.809, "standard_error": 0.084, "cells": 128, "mean_from_the_stack_with_no_layer": -0.544}, "r2SCAN": {"vacuum_step_hafnia_less_silica_eV": -0.329, "slab_gap_eV": 3.638, "highest_filled_state_shares": {"O": 0.93, "Si": 0.0, "Hf": 0.05, "Ge": 0.0, "Tl": 0.02}, "lowest_empty_state_shares": {"O": 0.48, "Si": 0.0, "Hf": 0.18, "Ge": 0.25, "Tl": 0.09}, "threshold_shift_V": -0.901, "largest_force_left_eV_per_angstrom": 0.112, "dopants": {"Ge": {"effective_coordination_number": 4.05, "oxygen_bond_angstrom": 1.775, "share_of_its_oxygens_on_Si": 0.19, "share_of_its_oxygens_on_Hf": 0.75}, "Tl": {"effective_coordination_number": 3.21, "oxygen_bond_angstrom": 2.597, "share_of_its_oxygens_on_Si": 0.07, "share_of_its_oxygens_on_Hf": 0.87}}, "Si_O_Si_bridges": 46, "oxygens_on_one_Si": 4, "O_O_bonds": 0}, "structure_from_the_learned_potentials": {"cell_angstrom": [10.5, 10.5, 29.0], "elements": "O Si O O Si Si O O O O O Si O Si O Si O O Si O O O O Si Si O Si O Si O Si O O O Si Si O O Si O O O Si O Si O Si Si Si O O O Si Si O O O Si O O O O O O O Si O O O O O O O O O Hf Hf O O O O O O O O Hf O O O O O O O Hf O O O O O O Hf Hf O O O O Hf O Hf Hf O O O Hf Hf O O O O Hf O O O Hf O Hf O O O Hf Hf Hf O Hf O Hf O Hf Hf Hf Hf O O Hf O Ge O O Tl Tl O Ge O O O O Tl O Ge Ge O Tl", "tags": "100000110010011000101101101111001010101110010001001100001110001000001010212211122222122112221212211112211111122111121221112122222222221111221111111111111111111111", "positions_angstrom": [[8.369, 9.417, 9.572], [5.124, 1.172, 6.159], [5.323, 3.706, 8.497], [8.865, 1.651, 5.862], [7.66, 2.62, 6.38], [10.136, 1.412, 6.832], [7.932, 1.243, 12.358], [3.97, 0.386, 10.294], [8.237, 4.099, 6.128], [4.528, 6.225, 8.503], [0.1, 0.958, 12.473], [8.641, 9.618, 7.988], [7.549, 8.554, 5.137], [4.732, 1.458, 11.214], [3.644, 2.6, 11.582], [0.167, 6.698, 8.523], [8.772, 8.165, 7.286], [3.753, 8.69, 8.964], [2.948, 10.028, 9.393], [9.89, 0.076, 7.71], [10.14, 4.262, 10.088], [5.35, 0.95, 12.611], [0.75, 8.021, 7.726], [9.75, 7.275, 11.468], [1.518, 9.04, 12.0], [2.434, 0.303, 8.022], [7.338, 8.61, 10.534], [8.158, 7.468, 11.35], [2.495, 3.428, 10.815], [3.264, 4.486, 9.886], [5.025, 7.752, 8.547], [9.002, 6.321, 5.318], [5.988, 1.934, 10.267], [10.246, 2.674, 7.86], [9.351, 1.782, 11.895], [6.013, 2.256, 8.693], [4.812, 5.991, 15.669], [3.163, 4.462, 7.099], [10.472, 2.783, 9.456], [1.533, 4.186, 11.899], [6.678, 9.528, 11.66], [3.552, 1.296, 5.778], [1.809, 5.321, 6.797], [1.769, 9.894, 13.489], [9.44, 5.14, 6.346], [1.423, 5.681, 8.35], [2.34, 0.419, 6.412], [10.431, 4.448, 11.691], [8.935, 7.883, 5.678], [7.305, 10.165, 7.264], [1.791, 9.639, 10.514], [9.528, 3.329, 12.441], [4.047, 4.688, 8.491], [1.264, 8.144, 6.177], [5.156, 1.198, 7.796], [0.493, 4.634, 6.077], [6.18, 7.899, 9.67], [6.786, 0.19, 12.805], [9.502, 1.767, 10.271], [9.471, 5.82, 7.824], [0.996, 1.225, 6.007], [10.416, 8.448, 5.274], [10.019, 5.892, 12.265], [2.024, 6.709, 5.931], [6.22, 2.295, 5.668], [6.49, 9.203, 6.216], [7.465, 2.416, 7.985], [5.609, 8.139, 7.071], [10.381, 7.137, 10.004], [2.268, 9.375, 5.89], [1.533, 2.5, 9.87], [5.518, 10.246, 5.481], [4.424, 5.0, 23.813], [1.57, 1.982, 14.845], [6.908, 10.249, 22.046], [8.383, 3.25, 23.432], [9.567, 6.827, 19.759], [2.989, 8.51, 19.788], [4.319, 8.285, 14.422], [1.658, 3.246, 22.047], [4.426, 8.498, 23.81], [6.905, 3.25, 22.05], [9.631, 3.258, 21.845], [4.426, 1.499, 23.81], [5.581, 6.824, 18.243], [5.793, 5.0, 22.34], [4.384, 10.251, 21.853], [0.325, 3.007, 18.162], [0.194, 9.773, 17.944], [1.658, 6.746, 22.049], [1.984, 1.494, 23.86], [9.678, 1.501, 23.799], [5.596, 8.543, 20.216], [0.545, 4.997, 22.332], [0.44, 6.58, 18.11], [7.238, 8.5, 23.861], [1.983, 4.994, 23.862], [8.44, 1.421, 19.681], [3.08, 5.24, 19.927], [5.134, 1.548, 20.006], [4.096, 10.133, 19.608], [0.548, 8.495, 22.329], [4.38, 6.752, 21.854], [0.289, 4.956, 20.151], [8.284, 8.541, 19.932], [5.032, 9.484, 17.936], [8.299, 9.607, 15.809], [2.486, 4.232, 16.815], [4.624, 7.999, 16.433], [0.548, 1.496, 22.329], [7.239, 1.498, 23.86], [3.182, 6.574, 17.726], [5.632, 4.989, 20.244], [9.528, 10.132, 19.567], [4.372, 3.401, 19.799], [1.984, 8.497, 23.86], [7.083, 10.135, 14.258], [6.907, 6.749, 22.05], [1.661, 10.247, 22.044], [1.612, 4.93, 18.616], [8.04, 10.026, 17.781], [7.987, 3.623, 18.028], [9.677, 5.002, 23.806], [9.254, 3.194, 19.638], [9.678, 8.498, 23.801], [8.384, 6.748, 23.433], [4.378, 3.255, 21.855], [9.631, 6.75, 21.845], [7.236, 4.999, 23.863], [3.129, 3.245, 23.439], [8.385, 10.248, 23.43], [5.796, 1.499, 22.338], [9.634, 10.25, 21.845], [3.131, 10.245, 23.436], [2.51, 3.042, 19.313], [6.947, 5.179, 18.663], [2.698, 8.943, 16.217], [4.128, 6.955, 19.742], [3.13, 6.745, 23.439], [5.796, 8.5, 22.338], [6.869, 8.474, 18.494], [0.228, 8.44, 20.267], [5.071, 4.107, 17.895], [0.825, 8.182, 16.887], [8.301, 5.038, 20.112], [0.661, 0.755, 14.144], [2.694, 0.565, 18.501], [8.124, 6.755, 18.181], [0.534, 3.984, 15.26], [6.609, 1.666, 17.413], [0.431, 1.315, 20.151], [1.473, 1.729, 18.795], [6.653, 8.32, 16.293], [2.548, 7.885, 12.487], [1.292, 7.315, 14.986], [9.816, 0.184, 15.066], [8.22, 6.084, 15.508], [10.466, 8.556, 12.123], [2.544, 8.356, 14.385], [3.975, 5.124, 16.886], [9.498, 8.075, 15.993], [4.859, 6.664, 12.65]]}, "structure_after_r2SCAN": {"cell_angstrom": [10.5, 10.5, 29.0], "elements": "O Si O O Si Si O O O O O Si O Si O Si O O Si O O O O Si Si O Si O Si O Si O O O Si Si O O Si O O O Si O Si O Si Si Si O O O Si Si O O O Si O O O O O O O Si O O O O O O O O O Hf Hf O O O O O O O O Hf O O O O O O O Hf O O O O O O Hf Hf O O O O Hf O Hf Hf O O O Hf Hf O O O O Hf O O O Hf O Hf O O O Hf Hf Hf O Hf O Hf O Hf Hf Hf Hf O O Hf O Ge O O Tl Tl O Ge O O O O Tl O Ge Ge O Tl", "tags": "100000110010011000101101101111001010101110010001001100001110001000001010212211122222122112221212211112211111122111121221112122222222221111221111111111111111111111", "positions_angstrom": [[8.384, 9.396, 9.567], [5.124, 1.172, 6.159], [5.323, 3.706, 8.497], [8.865, 1.651, 5.862], [7.66, 2.62, 6.38], [10.136, 1.412, 6.832], [7.933, 1.255, 12.328], [3.926, 0.37, 10.32], [8.237, 4.099, 6.128], [4.528, 6.225, 8.503], [0.12, 0.86, 12.347], [8.641, 9.618, 7.988], [7.549, 8.554, 5.137], [4.715, 1.438, 11.221], [3.642, 2.597, 11.577], [0.167, 6.698, 8.523], [8.772, 8.165, 7.286], [3.753, 8.69, 8.964], [2.933, 10.017, 9.384], [9.89, 0.076, 7.71], [10.14, 4.246, 10.082], [5.353, 0.948, 12.615], [0.75, 8.021, 7.726], [9.721, 7.239, 11.462], [1.517, 8.95, 11.878], [2.434, 0.303, 8.022], [7.337, 8.602, 10.523], [8.13, 7.453, 11.359], [2.487, 3.411, 10.807], [3.245, 4.464, 9.864], [5.025, 7.752, 8.547], [9.002, 6.321, 5.318], [5.963, 1.911, 10.258], [10.246, 2.674, 7.86], [9.369, 1.73, 11.853], [6.013, 2.256, 8.693], [4.898, 5.757, 15.293], [3.163, 4.462, 7.099], [10.465, 2.768, 9.455], [1.541, 4.19, 11.882], [6.677, 9.562, 11.6], [3.552, 1.296, 5.778], [1.809, 5.321, 6.797], [1.853, 9.773, 13.341], [9.44, 5.14, 6.346], [1.423, 5.681, 8.35], [2.34, 0.419, 6.412], [10.438, 4.419, 11.685], [8.935, 7.883, 5.678], [7.305, 10.165, 7.264], [1.719, 9.611, 10.411], [9.575, 3.264, 12.419], [4.047, 4.688, 8.491], [1.264, 8.144, 6.177], [5.156, 1.198, 7.796], [0.493, 4.634, 6.077], [6.192, 7.89, 9.649], [6.796, 0.189, 12.768], [9.47, 1.753, 10.225], [9.471, 5.82, 7.824], [0.996, 1.225, 6.007], [10.416, 8.448, 5.274], [9.977, 5.851, 12.248], [2.024, 6.709, 5.931], [6.22, 2.295, 5.668], [6.49, 9.203, 6.216], [7.465, 2.416, 7.985], [5.609, 8.139, 7.071], [10.349, 7.108, 9.997], [2.268, 9.375, 5.89], [1.522, 2.475, 9.876], [5.518, 10.246, 5.481], [4.553, 4.716, 23.465], [1.697, 1.885, 14.619], [7.038, 9.965, 21.698], [8.512, 2.966, 23.084], [9.696, 6.555, 19.418], [3.132, 8.224, 19.457], [4.443, 8.089, 14.107], [1.788, 2.962, 21.699], [4.555, 8.214, 23.462], [7.035, 2.966, 21.702], [9.76, 2.974, 21.497], [4.556, 1.215, 23.462], [5.713, 6.558, 17.884], [5.923, 4.716, 21.992], [4.513, 9.967, 21.505], [0.432, 2.722, 17.796], [0.277, 9.514, 17.596], [1.788, 6.462, 21.701], [2.113, 1.21, 23.512], [9.808, 1.218, 23.451], [5.726, 8.261, 19.867], [0.674, 4.713, 21.984], [0.574, 6.324, 17.782], [7.367, 8.217, 23.513], [2.112, 4.71, 23.514], [8.557, 1.152, 19.423], [3.201, 4.959, 19.593], [5.243, 1.272, 19.642], [4.216, 9.857, 19.271], [0.677, 8.211, 21.982], [4.509, 6.468, 21.506], [0.405, 4.668, 19.799], [8.411, 8.258, 19.616], [5.167, 9.227, 17.598], [8.46, 9.412, 15.598], [2.584, 4.007, 16.464], [4.773, 7.77, 16.124], [0.678, 1.212, 21.981], [7.368, 1.214, 23.512], [3.323, 6.324, 17.394], [5.754, 4.711, 19.887], [9.632, 9.876, 19.261], [4.487, 3.123, 19.453], [2.113, 8.214, 23.512], [7.141, 10.114, 14.197], [7.037, 6.465, 21.702], [1.79, 9.963, 21.696], [1.741, 4.662, 18.294], [8.135, 9.799, 17.528], [8.072, 3.311, 17.699], [9.806, 4.718, 23.458], [9.362, 2.908, 19.298], [9.808, 8.214, 23.453], [8.514, 6.464, 23.086], [4.508, 2.971, 21.507], [9.76, 6.466, 21.497], [7.366, 4.715, 23.515], [3.258, 2.961, 23.091], [8.514, 9.964, 23.082], [5.925, 1.215, 21.99], [9.763, 9.966, 21.497], [3.26, 9.962, 23.088], [2.633, 2.765, 18.939], [7.083, 4.896, 18.314], [2.833, 8.717, 15.935], [4.266, 6.67, 19.406], [3.26, 6.461, 23.091], [5.926, 8.216, 21.99], [7.007, 8.193, 18.182], [0.356, 8.16, 19.914], [5.173, 3.858, 17.532], [0.959, 7.917, 16.578], [8.41, 4.762, 19.772], [0.766, 0.645, 13.991], [2.81, 0.281, 18.163], [8.262, 6.485, 17.839], [0.502, 3.763, 15.167], [6.564, 1.427, 16.977], [0.569, 1.047, 19.797], [1.587, 1.453, 18.422], [6.818, 8.056, 15.967], [2.558, 7.769, 12.239], [1.472, 7.039, 14.703], [9.924, 0.09, 14.913], [8.266, 5.918, 15.153], [10.459, 8.51, 12.098], [2.668, 8.164, 14.126], [4.079, 4.88, 16.524], [9.652, 7.863, 15.618], [4.858, 6.211, 12.581]]}, "run_times": ["melt and quench of 2 cells with the learned potential PET-MAD, 64 runs (162 atoms): 2,270 to 5,699 s each on 4 vCPUs (AMD EPYC, Intel Xeon).", "r²SCAN relaxation, 128 runs (162 atoms): 89 to 699 s each on 16 vCPUs (AMD EPYC, Intel Xeon).", "HSE06 single point, 4 runs (162 atoms): 408 to 1,136 s each on 16 vCPUs (AMD EPYC, Intel Xeon)."]}